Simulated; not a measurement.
{"formula": "TiRhPtCu", "space_group": "F-43m", "property": "Bader charges", "method": {"name": "r²SCAN, with Bader's analysis of the density", "program": "our DFT code", "known_error": "In our tests on over 100 crystals, our DFT code's and VASP's mean charges of an element differed by 0.01 e in the median, and by about 0.3 e at most, in perchlorates, where our DFT code's match a calculation with all the electrons."}, "notes": ["A Bader charge is not an oxidation state: in a salt it's usually smaller, and in an alloy it also counts how the atoms share the space.", "Our own script averages the atoms' charges, and gives any maximum of the density on a bond between two like atoms of a non-metal or metalloid to those atoms.", "Electrons between the atoms, as in an electride, count as an atom's unless the density has a maximum there.", "The values leave out spin–orbit coupling."], "structure": {"cell": {"a": 6.057}, "sites": [["Ti", "4a", 0, 0, 0], ["Rh", "4c", 0.25, 0.25, 0.25], ["Pt", "4d", 0.75, 0.75, 0.75], ["Cu", "4b", 0.5, 0.5, 0.5]], "relaxed_in": "r²SCAN", "starting_structure": "a calculated one from the Alexandria database"}, "values": {"mean_charges_e": {"Ti": 1.61, "Rh": -0.62, "Pt": -1.13, "Cu": 0.14}, "mean_basin_volumes_Å3": {"Ti": 8.8, "Rh": 16.6, "Pt": 19.3, "Cu": 10.8}}, "ground_state": {"method": "r²SCAN", "program": "our DFT code", "energy_above_hull_meV_per_atom": 24, "magnetic_order": "none"}, "run_times": {"this_property": ["Our DFT code, r²SCAN single point with Bader charges (4 atoms, 16×16×16 k-mesh): 24 s on 4 vCPUs (Intel Xeon)."]}}